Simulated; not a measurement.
{"formula": "BaPbIn2Br6", "space_group": "R3", "property": "spin–orbit splittings at the band edges", "method": {"name": "r²SCAN with spin–orbit coupling", "program": "dft", "known_error": "In our tests on 11 semiconductors with no atom heavier than tellurium, r²SCAN's split-off energies were typically 5% under the measured ones (in Carrier and Wei, arXiv:cond-mat/0403409), while its gaps are usually too narrow, and its spin splittings have had only one test against measurement (Sakano et al., arXiv:1205.3005)."}, "notes": ["The bands, and so the gap, were made self-consistent with spin–orbit coupling, with no atom moved.", "Coordinates of k are in the reciprocal axes of the conventional cell.", "The remaining notes are on the crystal's structure and ground state.", "Without spin–orbit coupling, the gap in r²SCAN+rVV10 of a halide of Tl or Pb is typically about 10% too narrow.", "With spin–orbit coupling a gap in r²SCAN+rVV10 is usually too narrow, so it needn't be nearer the real one than the gap without."], "caution": "The crystal's structure or ground state is in some doubt; see the notes after the results.", "structure": {"cell": {"a": 8.561, "c": 16.501}, "sites": [["Ba", "3a", 0, 0, 0], ["Pb", "3a", 0, 0, 0.4863], ["In", "3a", 0, 0, 0.2341], ["In", "3a", 0, 0, 0.7345], ["Br", "9b", 0.0746, 0.6902, 0.5294], ["Br", "9b", 0.0847, 0.4048, 0.0295]], "relaxed_in": "r²SCAN+rVV10", "starting_structure": "a calculated one from the Alexandria database"}, "values": {"r²SCAN_gap_without_the_coupling_eV": 2.43, "r²SCAN_gap_with_the_coupling_eV": 2.12, "valence_top_at": "near k = (0, 0, 1.25)", "conduction_bottom_at": "near k = (0.08, −0.04, 1.5)", "valence_spin_splitting_meV": 42, "valence_spin_splitting_coefficient_α_eV_Å": 0.3, "conduction_spin_splitting_meV": 34, "conduction_spin_splitting_coefficient_α_eV_Å": 0.28}, "ground_state": {"method": "r²SCAN+rVV10", "program": "dft", "energy_above_hull_meV_per_atom": 91, "magnetic_order": "none"}, "notes_on_the_results": {"notes": ["Without the coupling, neither edge is a threefold level that lies clear of the other bands, so no split-off energy is given.", "Spins at the valence edge: the band's two branches lie 42 meV apart. The edge lies 0.095 Å⁻¹ from the zone-boundary point k = (0, 0, 1.5), where time reversal makes them meet, and 15 meV higher than the band there. Near that point they part by 2αk, with a linear coefficient α of 0.30 eV Å along [0 0 1] and 0.05 across it. The spins keep mostly to one axis, along [0 0 1]. Their component along it makes up 94% of their squared length, with each direction of k weighted by its splitting squared. Rashba's pattern makes up 1% of the spins' squared length, with the same weights.", "Spins at the conduction edge: the band's two branches lie 34 meV apart. The edge lies 0.061 Å⁻¹ from the zone-boundary point k = (0, 0, 1.5), where time reversal makes them meet, and 11 meV lower than the band there. Near that point they part by 2αk, with a linear coefficient α of 0.28 eV Å across [0 0 1] and next to nothing along it. The spins mix Rashba's pattern with a radial one. Their component along any one axis makes up at most 50% of their squared length, with each direction of k weighted by its splitting squared. Rashba's pattern makes up 55% of the spins' squared length, with the same weights.", "The remaining notes are on the crystal's structure and ground state.", "The crystal's relaxation moved far from the starting structure."]}, "run_times": {"this_property": ["r²SCAN single point, 2 runs (10 atoms): 6 s (3×3×3 k-mesh) and 11 s (5×5×5 k-mesh) on 4 vCPUs (Intel Xeon).", "r²SCAN single point with band energies, 2 runs (10 atoms, 3×3×3 k-mesh): 6 s (bands at 3 k-points) and 17 s (bands at 48 k-points) on 4 vCPUs (Intel Xeon).", "r²SCAN+SOC single point with band energies (10 atoms, 3×3×3 k-mesh, with a search for the band edges over many further k-points): 57 s on 16 vCPUs (Intel Xeon).", "Together these used 18 vCPU-minutes."]}}